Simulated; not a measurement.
{"formula": "KTl2PuCl6", "space_group": "P2_1/c", "property": "electric field gradients and quadrupole couplings", "method": {"name": "r²SCAN+U (U = 1 eV on Pu)", "program": "dft", "known_error": "In our tests on 74 crystals, none a known magnet or with a U, 83 quadrupole couplings lay typically 10% from the measured ones, but small ones can be far off, and in four salts with nearly degenerate d orbitals Fe's Mössbauer splittings were mostly 1.6 to 3 times too large."}, "notes": ["The gradients are for atoms at rest. Vzz is the tensor's principal value of largest size. A coupling is the size of eQVzz/h, for the isotope's tabulated quadrupole moment Q (Stone, IAEA, INDC(NDS)-0833, 2021). A site's number counts its element's sites in the structure's order.", "Spin–orbit coupling is left out, which can move the gradients at and beside Tl and Pu. In our tests it moved some heavy elements' by next to nothing, and Bi's in Bi₂Se₃ by over half.", "We haven't compared a gradient at Tl with measurement, so the known error doesn't cover it.", "The gradients are those of the magnetic state, whose order, uneven filling of the orbitals or slight distortion can give a site a gradient or an asymmetry that the structure's symmetry forbids. Where it makes a site's atoms differ, the largest is given. An NQR line leaves out the hyperfine field of that order, which would split it.", "The remaining notes are on the crystal's structure and ground state.", "With spin–orbit coupling a gap in r²SCAN+U is usually too narrow, so it needn't be nearer the real one than the gap without.", "r²SCAN+U can choose the wrong magnetic order, or give one to a crystal that really has none."], "caution": "The crystal's structure or ground state is in some doubt; see the notes after the results.", "structure": {"cell": {"a": 7.412, "b": 8.185, "c": 12.709, "beta": 122.31}, "sites": [["K", "2a", 0, 0, 0], ["Tl", "4e", 0.2074, 0.077, 0.7374], ["Pu", "2d", 0.5, 0, 0.5], ["Cl", "4e", 0.1486, 0.1686, 0.4556], ["Cl", "4e", 0.2575, 0.7193, 0.4243], ["Cl", "4e", 0.3974, 0.0591, 0.2632]], "relaxed_in": "r²SCAN+U (U = 1 eV on Pu)", "starting_structure": "a calculated one from the Alexandria database"}, "values": {"sites": {"K": {"Vzz_1e21_V_per_m2": 0.78, "asymmetry": 0.72, "isotope": "39K", "quadrupole_coupling_size_MHz": 1.14, "highest_NQR_line_MHz": 0.619}, "Tl": {"Vzz_1e21_V_per_m2": 4.54, "asymmetry": 0.49}, "Pu": {"Vzz_1e21_V_per_m2": null}, "Cl1": {"Vzz_1e21_V_per_m2": 2.24, "asymmetry": 0.24, "Vzz_axis": "towards a neighbouring Pu", "isotope": "35Cl", "quadrupole_coupling_size_MHz": 4.42, "highest_NQR_line_MHz": 2.23}, "Cl2": {"Vzz_1e21_V_per_m2": 2.6, "asymmetry": 0.72, "Vzz_axis": "towards a neighbouring Pu", "isotope": "35Cl", "quadrupole_coupling_size_MHz": 5.13, "highest_NQR_line_MHz": 2.78}, "Cl3": {"Vzz_1e21_V_per_m2": -3.11, "asymmetry": 0.45, "Vzz_axis": "at 88° to its shortest bond (to Pu)", "isotope": "35Cl", "quadrupole_coupling_size_MHz": 6.15, "highest_NQR_line_MHz": 3.18}}}, "ground_state": {"method": "r²SCAN+U", "program": "dft", "energy_above_hull_meV_per_atom": 22, "magnetic_order": "ferromagnetic", "kind_of_order_is_decided_in_this_method": false}, "notes_on_the_results": {"notes": ["In 10²¹ V/m², Vzz comes out as +6.54 (asymmetry 0.24) at Pu. That isn't given as a value, since the f shell may be partly filled, and this calculation can't be relied on for which of its orbitals are filled.", "By Löwdin's projections, Cl1's p orbital along the axis of Vzz holds 1.80 electrons, and the two across it 1.84 each on average; Cl2's p orbital along the axis of Vzz holds 1.80 electrons, and the two across it 1.85 each on average; Cl3's p orbital along the axis of Vzz holds 1.87 electrons, and the two across it 1.80 each on average. These counts move charge from anions to cations, so they compare only between sites with like neighbours, and to about 0.03 electron. In our tests an imbalance of under 0.2 electron followed the gradient poorly.", "The remaining notes are on the crystal's structure and ground state.", "The ground state's moments on plutonium are the spins alone, without the orbital moments that spin–orbit coupling brings. The real moments on plutonium, and their order, may be quite different, or they may vanish.", "The magnetic order is undecided, since the lowest states are too close to rank with confidence. The spins lie 7.4 Å or more apart and hardly couple, so they would be paramagnetic at all but the lowest temperatures.", "The electrons with a U may settle in several states, and this is the lowest that a search found in this cell."]}, "run_times": {"this_property": ["r²SCAN+U single point with electric field gradients (20 atoms, 60 k-points, spin-polarised): 1.8 min on 16 vCPUs (Intel Xeon).", "r²SCAN+U single point (20 atoms, 60 k-points, spin-polarised): 1.9 min on 16 vCPUs (Intel Xeon).", "Together these used 59 vCPU-minutes."]}}